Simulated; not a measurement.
{"series": "dissociative adsorption, as the site changes (reaction: SiH₃Cl(g) → SiH₃* + Cl*; crystal: Si; face: (001)-2×1 with rebonded SB steps; cover of the other sites: H)", "what_changes": "the site", "about": "These values are gathered from the members' own records, and the series may have further members that aren't given here. A pair of members is compared in the methods that have both. The methods disagree on it if two put it in opposite orders, each by more than any stated margin, and it's otherwise too close to tell if one is within that margin. Signs are counted likewise. A percentage is null where the mean size is within the margin. Agreement between methods doesn't show that they're right.", "quantities": [{"quantity": "the barrier from the lowest earlier minimum on the surface to the saddle, in eV", "methods_and_checks": [{"for": ["at the two atoms of the upper terrace's last dimer (bare Si and bare Si)"], "about": "Plane-wave PAW DFT on slabs in the DFT code, with no zero-point terms. A learned potential proposed the structures, r²SCAN+rVV10 converged them, and any other method is a single point on those. This sort of step missed our check against measurements. Against 3 measured activation energies of hydrides' and HCl's sticking on Si(001) and Ge(001), with zero-point terms added and the lowest of our mechanisms for each, r²SCAN+rVV10 was off by 0.33 eV on average (98% of their mean size), and too low in each. On the same structures the error was 0.26 eV (77%) in HSE06-D3(BJ), 0.21 eV (62%) in rev-vdW-DF2, 0.19 eV (57%) in RPBE. An apparent activation energy of sticking is only a rough measure of the saddle's energy from the gas. RPBE has no dispersion term, so can put a state that dispersion binds, as it does a large adsorbed molecule, far too high. The methods' agreement is therefore also counted without it. A value “on a cluster” is a hybrid's on the slab, corrected to the named method on a cluster that is cut from it, and so isn't independent of that hybrid's."}, {"for": ["at two neighbouring rebonded atoms at a step's foot (bare Si and bare Si)"], "about": "Plane-wave PAW DFT on slabs in the DFT code, with no zero-point terms. A learned potential proposed the structures, r²SCAN+rVV10 converged them, and any other method is a single point on those. This sort of step missed our check against measurements. Against 3 measured activation energies of hydrides' and HCl's sticking on Si(001) and Ge(001), with zero-point terms added and the lowest of our mechanisms for each, r²SCAN+rVV10 was off by 0.33 eV on average (98% of their mean size), and too low in each. On the same structures the error was 0.26 eV (77%) in HSE06-D3(BJ), 0.21 eV (62%) in rev-vdW-DF2, 0.19 eV (57%) in RPBE. An apparent activation energy of sticking is only a rough measure of the saddle's energy from the gas. RPBE has no dispersion term, so can put a state that dispersion binds, as it does a large adsorbed molecule, far too high. The methods' agreement is therefore also counted without it."}], "members": [{"member": "at the two atoms of the upper terrace's last dimer (bare Si and bare Si)", "r²SCAN+rVV10": 0.14, "CCSD(T) on a cluster": 0.28, "HSE06-D3(BJ)": 0.13, "rev-vdW-DF2": 0.16, "RPBE": 0.15, "ωB97M-V on a cluster": 0.18}, {"member": "at two neighbouring rebonded atoms at a step's foot (bare Si and bare Si)", "r²SCAN+rVV10": 0.21, "HSE06-D3(BJ)": 0.1, "rev-vdW-DF2": -0.01, "RPBE": 0.18}], "agreement": {"margin": 0.03, "all methods but CCSD(T) on a cluster and RPBE and ωB97M-V on a cluster": {"on_each_member's_sign": {"agree": 1, "disagree": 0, "too_close_to_tell": 1}, "on_each_pair's_order": {"agree": 0, "disagree": 1}}, "all methods": {"on_each_member's_sign": {"agree": 1, "disagree": 0, "too_close_to_tell": 1}, "on_each_pair's_order": {"agree": 0, "disagree": 1}}, "HSE06-D3(BJ) against r²SCAN+rVV10": {"on_each_member's_sign": {"agree": 2, "disagree": 0}, "on_each_pair's_order": {"agree": 0, "disagree": 0, "too_close_to_tell": 1}, "mean_difference": -0.06, "mean_absolute_difference_as_percent_of_the_mean_size": 34.3, "mean_absolute_difference_in_changes_between_members_as_percent_of_their_mean_size": 142.9}, "rev-vdW-DF2 against r²SCAN+rVV10": {"on_each_member's_sign": {"agree": 1, "disagree": 0, "too_close_to_tell": 1}, "on_each_pair's_order": {"agree": 0, "disagree": 1}, "mean_difference": -0.1, "mean_absolute_difference_as_percent_of_the_mean_size": 68.6, "mean_absolute_difference_in_changes_between_members_as_percent_of_their_mean_size": 342.9}, "RPBE against r²SCAN+rVV10": {"on_each_member's_sign": {"agree": 2, "disagree": 0}, "on_each_pair's_order": {"agree": 0, "disagree": 0, "too_close_to_tell": 1}, "mean_difference": -0.01, "mean_absolute_difference_as_percent_of_the_mean_size": 11.4, "mean_absolute_difference_in_changes_between_members_as_percent_of_their_mean_size": 57.1}}}, {"quantity": "the largest rise on the whole way from the reactants to the products, any desorption included, in eV", "methods_and_checks": [{"for": ["at the two atoms of the upper terrace's last dimer (bare Si and bare Si)"], "about": "Plane-wave PAW DFT on slabs in the DFT code, with no zero-point terms. A learned potential proposed the structures, r²SCAN+rVV10 converged them, and any other method is a single point on those. This sort of step missed our check against measurements. Against 3 measured activation energies of hydrides' and HCl's sticking on Si(001) and Ge(001), with zero-point terms added and the lowest of our mechanisms for each, r²SCAN+rVV10 was off by 0.33 eV on average (98% of their mean size), and too low in each. On the same structures the error was 0.26 eV (77%) in HSE06-D3(BJ), 0.21 eV (62%) in rev-vdW-DF2, 0.19 eV (57%) in RPBE. An apparent activation energy of sticking is only a rough measure of the saddle's energy from the gas. RPBE has no dispersion term, so can put a state that dispersion binds, as it does a large adsorbed molecule, far too high. The methods' agreement is therefore also counted without it. A value “on a cluster” is a hybrid's on the slab, corrected to the named method on a cluster that is cut from it, and so isn't independent of that hybrid's."}, {"for": ["at two neighbouring rebonded atoms at a step's foot (bare Si and bare Si)"], "about": "Plane-wave PAW DFT on slabs in the DFT code, with no zero-point terms. A learned potential proposed the structures, r²SCAN+rVV10 converged them, and any other method is a single point on those. This sort of step missed our check against measurements. Against 3 measured activation energies of hydrides' and HCl's sticking on Si(001) and Ge(001), with zero-point terms added and the lowest of our mechanisms for each, r²SCAN+rVV10 was off by 0.33 eV on average (98% of their mean size), and too low in each. On the same structures the error was 0.26 eV (77%) in HSE06-D3(BJ), 0.21 eV (62%) in rev-vdW-DF2, 0.19 eV (57%) in RPBE. An apparent activation energy of sticking is only a rough measure of the saddle's energy from the gas. RPBE has no dispersion term, so can put a state that dispersion binds, as it does a large adsorbed molecule, far too high. The methods' agreement is therefore also counted without it."}], "members": [{"member": "at the two atoms of the upper terrace's last dimer (bare Si and bare Si)", "r²SCAN+rVV10": 0.14, "CCSD(T) on a cluster": 0.28, "HSE06-D3(BJ)": 0.13, "rev-vdW-DF2": 0.16, "RPBE": 0.24, "ωB97M-V on a cluster": 0.18}, {"member": "at two neighbouring rebonded atoms at a step's foot (bare Si and bare Si)", "r²SCAN+rVV10": 0.21, "HSE06-D3(BJ)": 0.1, "rev-vdW-DF2": 0.0, "RPBE": 0.34}], "agreement": {"margin": 0.03, "all methods but CCSD(T) on a cluster and RPBE and ωB97M-V on a cluster": {"on_each_member's_sign": {"agree": 1, "disagree": 0, "too_close_to_tell": 1}, "on_each_pair's_order": {"agree": 0, "disagree": 1}}, "all methods": {"on_each_member's_sign": {"agree": 1, "disagree": 0, "too_close_to_tell": 1}, "on_each_pair's_order": {"agree": 0, "disagree": 1}}, "HSE06-D3(BJ) against r²SCAN+rVV10": {"on_each_member's_sign": {"agree": 2, "disagree": 0}, "on_each_pair's_order": {"agree": 0, "disagree": 0, "too_close_to_tell": 1}, "mean_difference": -0.06, "mean_absolute_difference_as_percent_of_the_mean_size": 34.3, "mean_absolute_difference_in_changes_between_members_as_percent_of_their_mean_size": 142.9}, "rev-vdW-DF2 against r²SCAN+rVV10": {"on_each_member's_sign": {"agree": 1, "disagree": 0, "too_close_to_tell": 1}, "on_each_pair's_order": {"agree": 0, "disagree": 1}, "mean_difference": -0.095, "mean_absolute_difference_as_percent_of_the_mean_size": 65.7, "mean_absolute_difference_in_changes_between_members_as_percent_of_their_mean_size": 328.6}, "RPBE against r²SCAN+rVV10": {"on_each_member's_sign": {"agree": 2, "disagree": 0}, "on_each_pair's_order": {"agree": 1, "disagree": 0}, "mean_difference": 0.115, "mean_absolute_difference_as_percent_of_the_mean_size": 65.7, "mean_absolute_difference_in_changes_between_members_as_percent_of_their_mean_size": 42.9}}}, {"quantity": "the saddle's energy from the gas, in eV", "methods_and_checks": [{"for": ["at the two atoms of the upper terrace's last dimer (bare Si and bare Si)"], "about": "Plane-wave PAW DFT on slabs in the DFT code, with no zero-point terms. A learned potential proposed the structures, r²SCAN+rVV10 converged them, and any other method is a single point on those. This sort of step missed our check against measurements. Against 3 measured activation energies of hydrides' and HCl's sticking on Si(001) and Ge(001), with zero-point terms added and the lowest of our mechanisms for each, r²SCAN+rVV10 was off by 0.33 eV on average (98% of their mean size), and too low in each. On the same structures the error was 0.26 eV (77%) in HSE06-D3(BJ), 0.21 eV (62%) in rev-vdW-DF2, 0.19 eV (57%) in RPBE. An apparent activation energy of sticking is only a rough measure of the saddle's energy from the gas. RPBE has no dispersion term, so can put a state that dispersion binds, as it does a large adsorbed molecule, far too high. The methods' agreement is therefore also counted without it. A value “on a cluster” is a hybrid's on the slab, corrected to the named method on a cluster that is cut from it, and so isn't independent of that hybrid's."}, {"for": ["at two neighbouring rebonded atoms at a step's foot (bare Si and bare Si)"], "about": "Plane-wave PAW DFT on slabs in the DFT code, with no zero-point terms. A learned potential proposed the structures, r²SCAN+rVV10 converged them, and any other method is a single point on those. This sort of step missed our check against measurements. Against 3 measured activation energies of hydrides' and HCl's sticking on Si(001) and Ge(001), with zero-point terms added and the lowest of our mechanisms for each, r²SCAN+rVV10 was off by 0.33 eV on average (98% of their mean size), and too low in each. On the same structures the error was 0.26 eV (77%) in HSE06-D3(BJ), 0.21 eV (62%) in rev-vdW-DF2, 0.19 eV (57%) in RPBE. An apparent activation energy of sticking is only a rough measure of the saddle's energy from the gas. RPBE has no dispersion term, so can put a state that dispersion binds, as it does a large adsorbed molecule, far too high. The methods' agreement is therefore also counted without it."}], "members": [{"member": "at the two atoms of the upper terrace's last dimer (bare Si and bare Si)", "r²SCAN+rVV10": -0.13, "CCSD(T) on a cluster": 0.02, "HSE06-D3(BJ)": -0.28, "rev-vdW-DF2": -0.15, "RPBE": 0.24, "ωB97M-V on a cluster": -0.22}, {"member": "at two neighbouring rebonded atoms at a step's foot (bare Si and bare Si)", "r²SCAN+rVV10": -0.1, "HSE06-D3(BJ)": -0.32, "rev-vdW-DF2": -0.32, "RPBE": 0.34}], "agreement": {"margin": 0.03, "all methods but CCSD(T) on a cluster and RPBE and ωB97M-V on a cluster": {"on_each_member's_sign": {"agree": 2, "disagree": 0}, "on_each_pair's_order": {"agree": 0, "disagree": 0, "too_close_to_tell": 1}}, "all methods": {"on_each_member's_sign": {"agree": 0, "disagree": 2}, "on_each_pair's_order": {"agree": 0, "disagree": 1}}, "HSE06-D3(BJ) against r²SCAN+rVV10": {"on_each_member's_sign": {"agree": 2, "disagree": 0}, "on_each_pair's_order": {"agree": 0, "disagree": 0, "too_close_to_tell": 1}, "mean_difference": -0.185, "mean_absolute_difference_as_percent_of_the_mean_size": 160.9, "mean_absolute_difference_in_changes_between_members_as_percent_of_their_mean_size": null}, "rev-vdW-DF2 against r²SCAN+rVV10": {"on_each_member's_sign": {"agree": 2, "disagree": 0}, "on_each_pair's_order": {"agree": 0, "disagree": 0, "too_close_to_tell": 1}, "mean_difference": -0.12, "mean_absolute_difference_as_percent_of_the_mean_size": 104.3, "mean_absolute_difference_in_changes_between_members_as_percent_of_their_mean_size": null}, "RPBE against r²SCAN+rVV10": {"on_each_member's_sign": {"agree": 0, "disagree": 2}, "on_each_pair's_order": {"agree": 0, "disagree": 0, "too_close_to_tell": 1}, "mean_difference": 0.405, "mean_absolute_difference_as_percent_of_the_mean_size": 352.2, "mean_absolute_difference_in_changes_between_members_as_percent_of_their_mean_size": null}}}, {"quantity": "the adsorption energy, in eV", "methods_and_checks": [{"for": ["at the two atoms of the upper terrace's last dimer (bare Si and bare Si)"], "about": "Plane-wave PAW DFT on slabs in the DFT code, with no zero-point terms. A learned potential proposed the structures, r²SCAN+rVV10 converged them, and any other method is a single point on those. This sort of step missed our check against measurements. Against 3 measured activation energies of hydrides' and HCl's sticking on Si(001) and Ge(001), with zero-point terms added and the lowest of our mechanisms for each, r²SCAN+rVV10 was off by 0.33 eV on average (98% of their mean size), and too low in each. On the same structures the error was 0.26 eV (77%) in HSE06-D3(BJ), 0.21 eV (62%) in rev-vdW-DF2, 0.19 eV (57%) in RPBE. An apparent activation energy of sticking is only a rough measure of the saddle's energy from the gas. RPBE has no dispersion term, so can put a state that dispersion binds, as it does a large adsorbed molecule, far too high. The methods' agreement is therefore also counted without it. A value “on a cluster” is a hybrid's on the slab, corrected to the named method on a cluster that is cut from it, and so isn't independent of that hybrid's."}, {"for": ["at two neighbouring rebonded atoms at a step's foot (bare Si and bare Si)"], "about": "Plane-wave PAW DFT on slabs in the DFT code, with no zero-point terms. A learned potential proposed the structures, r²SCAN+rVV10 converged them, and any other method is a single point on those. This sort of step missed our check against measurements. Against 3 measured activation energies of hydrides' and HCl's sticking on Si(001) and Ge(001), with zero-point terms added and the lowest of our mechanisms for each, r²SCAN+rVV10 was off by 0.33 eV on average (98% of their mean size), and too low in each. On the same structures the error was 0.26 eV (77%) in HSE06-D3(BJ), 0.21 eV (62%) in rev-vdW-DF2, 0.19 eV (57%) in RPBE. An apparent activation energy of sticking is only a rough measure of the saddle's energy from the gas. RPBE has no dispersion term, so can put a state that dispersion binds, as it does a large adsorbed molecule, far too high. The methods' agreement is therefore also counted without it."}], "members": [{"member": "at the two atoms of the upper terrace's last dimer (bare Si and bare Si)", "r²SCAN+rVV10": -0.28, "CCSD(T) on a cluster": -0.26, "HSE06-D3(BJ)": -0.4, "rev-vdW-DF2": -0.31, "RPBE": 0.09, "ωB97M-V on a cluster": -0.4}, {"member": "at two neighbouring rebonded atoms at a step's foot (bare Si and bare Si)", "r²SCAN+rVV10": -0.31, "HSE06-D3(BJ)": -0.42, "rev-vdW-DF2": -0.31, "RPBE": 0.15}], "agreement": {"margin": 0.03, "all methods but CCSD(T) on a cluster and RPBE and ωB97M-V on a cluster": {"on_each_member's_sign": {"agree": 2, "disagree": 0}, "on_each_pair's_order": {"agree": 0, "disagree": 0, "too_close_to_tell": 1}}, "all methods": {"on_each_member's_sign": {"agree": 0, "disagree": 2}, "on_each_pair's_order": {"agree": 0, "disagree": 0, "too_close_to_tell": 1}}, "HSE06-D3(BJ) against r²SCAN+rVV10": {"on_each_member's_sign": {"agree": 2, "disagree": 0}, "on_each_pair's_order": {"agree": 0, "disagree": 0, "too_close_to_tell": 1}, "mean_difference": -0.115, "mean_absolute_difference_as_percent_of_the_mean_size": 39.0, "mean_absolute_difference_in_changes_between_members_as_percent_of_their_mean_size": null}, "rev-vdW-DF2 against r²SCAN+rVV10": {"on_each_member's_sign": {"agree": 2, "disagree": 0}, "on_each_pair's_order": {"agree": 0, "disagree": 0, "too_close_to_tell": 1}, "mean_difference": -0.015, "mean_absolute_difference_as_percent_of_the_mean_size": 5.1, "mean_absolute_difference_in_changes_between_members_as_percent_of_their_mean_size": null}, "RPBE against r²SCAN+rVV10": {"on_each_member's_sign": {"agree": 0, "disagree": 2}, "on_each_pair's_order": {"agree": 0, "disagree": 0, "too_close_to_tell": 1}, "mean_difference": 0.415, "mean_absolute_difference_as_percent_of_the_mean_size": 140.7, "mean_absolute_difference_in_changes_between_members_as_percent_of_their_mean_size": null}}}, {"quantity": "the reaction energy, in eV", "methods_and_checks": [{"for": ["at the two atoms of the upper terrace's last dimer (bare Si and bare Si)"], "about": "Plane-wave PAW DFT on slabs in the DFT code, with no zero-point terms. A learned potential proposed the structures, r²SCAN+rVV10 converged them, and any other method is a single point on those. This sort of step missed our check against measurements. Against 3 measured activation energies of hydrides' and HCl's sticking on Si(001) and Ge(001), with zero-point terms added and the lowest of our mechanisms for each, r²SCAN+rVV10 was off by 0.33 eV on average (98% of their mean size), and too low in each. On the same structures the error was 0.26 eV (77%) in HSE06-D3(BJ), 0.21 eV (62%) in rev-vdW-DF2, 0.19 eV (57%) in RPBE. An apparent activation energy of sticking is only a rough measure of the saddle's energy from the gas. RPBE has no dispersion term, so can put a state that dispersion binds, as it does a large adsorbed molecule, far too high. The methods' agreement is therefore also counted without it. A value “on a cluster” is a hybrid's on the slab, corrected to the named method on a cluster that is cut from it, and so isn't independent of that hybrid's."}, {"for": ["at two neighbouring rebonded atoms at a step's foot (bare Si and bare Si)"], "about": "Plane-wave PAW DFT on slabs in the DFT code, with no zero-point terms. A learned potential proposed the structures, r²SCAN+rVV10 converged them, and any other method is a single point on those. This sort of step missed our check against measurements. Against 3 measured activation energies of hydrides' and HCl's sticking on Si(001) and Ge(001), with zero-point terms added and the lowest of our mechanisms for each, r²SCAN+rVV10 was off by 0.33 eV on average (98% of their mean size), and too low in each. On the same structures the error was 0.26 eV (77%) in HSE06-D3(BJ), 0.21 eV (62%) in rev-vdW-DF2, 0.19 eV (57%) in RPBE. An apparent activation energy of sticking is only a rough measure of the saddle's energy from the gas. RPBE has no dispersion term, so can put a state that dispersion binds, as it does a large adsorbed molecule, far too high. The methods' agreement is therefore also counted without it."}], "members": [{"member": "at the two atoms of the upper terrace's last dimer (bare Si and bare Si)", "r²SCAN+rVV10": -2.33, "CCSD(T) on a cluster": -2.25, "HSE06-D3(BJ)": -2.45, "rev-vdW-DF2": -2.18, "RPBE": -1.8, "ωB97M-V on a cluster": -2.43}, {"member": "at two neighbouring rebonded atoms at a step's foot (bare Si and bare Si)", "r²SCAN+rVV10": -2.55, "HSE06-D3(BJ)": -2.72, "rev-vdW-DF2": -2.57, "RPBE": -2.06}], "agreement": {"margin": 0.03, "all methods but CCSD(T) on a cluster and RPBE and ωB97M-V on a cluster": {"on_each_member's_sign": {"agree": 2, "disagree": 0}, "on_each_pair's_order": {"agree": 1, "disagree": 0}}, "all methods": {"on_each_member's_sign": {"agree": 2, "disagree": 0}, "on_each_pair's_order": {"agree": 1, "disagree": 0}}, "HSE06-D3(BJ) against r²SCAN+rVV10": {"on_each_member's_sign": {"agree": 2, "disagree": 0}, "on_each_pair's_order": {"agree": 1, "disagree": 0}, "mean_difference": -0.145, "mean_absolute_difference_as_percent_of_the_mean_size": 5.9, "mean_absolute_difference_in_changes_between_members_as_percent_of_their_mean_size": 22.7}, "rev-vdW-DF2 against r²SCAN+rVV10": {"on_each_member's_sign": {"agree": 2, "disagree": 0}, "on_each_pair's_order": {"agree": 1, "disagree": 0}, "mean_difference": 0.065, "mean_absolute_difference_as_percent_of_the_mean_size": 3.5, "mean_absolute_difference_in_changes_between_members_as_percent_of_their_mean_size": 77.3}, "RPBE against r²SCAN+rVV10": {"on_each_member's_sign": {"agree": 2, "disagree": 0}, "on_each_pair's_order": {"agree": 1, "disagree": 0}, "mean_difference": 0.51, "mean_absolute_difference_as_percent_of_the_mean_size": 20.9, "mean_absolute_difference_in_changes_between_members_as_percent_of_their_mean_size": 18.2}}}]}